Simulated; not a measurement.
{"formula": "K2Cu2MnTe4", "space_group": "C2/m", "property": "magnetocrystalline anisotropy and orbital moments", "method": {"name": "r²SCAN with spin–orbit coupling, in the projected form, by second variation, summed by tetrahedra", "program": "dft", "known_error": "On 20 ferromagnetic metals in our tests, given their measured structures and orders, it had the measured easy direction for 16 and the anisotropy constant within a factor of two for 10, but another order can reverse its sign. r²SCAN has no unique form for spins that can tilt. On 60 random magnets with small cells, in the DFT code but with smearing, older PAW data and coarser k-meshes, the spin–orbit part in its multicollinear form, which we trust less, differed from the projected form's by a median of 21%, and had the other sign for 6. In the projected form, second variation came within 10% of self-consistent runs for 56 of the 58 of those that had both."}, "notes": ["The anisotropy is for 0 K, and includes the dipolar energy. We haven't tested the orbital moments against measurements.", "An element's sites are numbered as they come in the structure.", "The remaining notes are on the crystal's structure and ground state.", "r²SCAN+rVV10 can give a metal moments that are too large, or that the real one lacks, and can choose the wrong order."], "caution": "The crystal's structure or ground state is in some doubt; see the notes after the results.", "structure": {"cell": {"a": 15.817, "b": 4.069, "c": 8.088, "beta": 110.4}, "sites": [["K", "4i", 0.1314, 0, 0.5596], ["Cu", "4i", 0.3062, 0, 0.0158], ["Mn", "2a", 0, 0, 0], ["Te", "4i", 0.1946, 0, 0.1855], ["Te", "4i", 0.4783, 0, 0.2183]], "relaxed_in": "r²SCAN+rVV10", "starting_structure": "a calculated one from the Alexandria database"}, "values": {"anisotropy_constant_MJ_per_m3": 2.82, "anisotropy_energy_meV_per_magnetic_atom": 4.3, "easy_axis": "[0.84 0 1]", "hard_axis": "[−0.17 0 1]", "direction_is_clear_of_the_k_point_error": true, "spin_magnetisation_T": 0.18, "orbital_moments_μB": {"spins along [0.84 0 1]": {"Cu": 0.002, "Mn": 0.053, "Te1": 0.003, "Te2": 0.057}, "spins along b": {"Cu": -0.011, "Mn": 0.038, "Te1": 0.03, "Te2": 0.05}}}, "ground_state": {"method": "r²SCAN+rVV10", "program": "dft", "energy_above_hull_meV_per_atom": 34, "magnetic_order": "ferromagnetic", "kind_of_order_is_decided_in_this_method": false}, "notes_on_the_results": {"notes": ["Spin–orbit coupling is added to the collinear state by second variation. In r²SCAN the spin moments within atomic spheres are Cu −0.04, Mn 4.11, Te1 −0.04, Te2 −0.11 μB.", "The easiest direction is [0.84 0 1]. Spins along b cost 4.29 meV per magnetic atom more, and along [−0.17 0 1], the hardest, 5.78. The barrier between the first two is K = 2.82 MJ/m³, to within about 0.21 from the k-points and how they are summed.", "In meV per magnetic atom, the energy along b less that along [0.84 0 1] is made of +3.67 from spin–orbit coupling in second variation with smearing, +0.65 from removing the smearing and −0.03 from the dipolar fields between the atoms (without a sample's shape). Half the change in each element's spin–orbit energy is K −0.01, Cu +0.13, Mn −0.03, Te +3.14. That splits what two elements cause together equally between them, and would add up to the first part if second order were exact.", "Orbital moments are means over a site's atoms, projected on orthogonalised (Löwdin) atomic orbitals, in second variation, and positive where parallel to the atom's spin.", "The anisotropy field 2|K|/M would be 40.2 T and the hardness 10.68, but no field, magnetic hardness or energy product is given as a value where μ₀M is under 0.2 T.", "The dipolar part is summed over the spin density of the run without spin–orbit coupling. It leaves out each atom's field on itself, taking an atom to be all the points that lie nearest to it.", "In its projected form, r²SCAN sees the spin density only along the direction that is being tested, so a tilt of the spins away from that direction has no exchange field.", "The finest k-mesh has 5,400 points. The directions' energies are summed on it by tetrahedra, which have no smearing but converge more slowly with the k-mesh. The density, the spin and orbital moments and the elements' shares have a Gaussian smearing of 0.1 eV. The PAW data and the cutoff, of 528 eV, are the defaults of the DFT code.", "The remaining notes are on the crystal's structure and ground state.", "The magnetic order is undecided, since the lowest states are too close to rank with confidence."]}, "run_times": {"this_property": ["r²SCAN single point (9 atoms, 200 k-points, spin-polarised): 37 s on 8 vCPUs (Intel Xeon).", "NumPy and SciPy, dipolar sum over the spin density: 6 s on 8 vCPUs (Intel Xeon).", "r²SCAN single point with force-theorem magnetic anisotropy, continued from the converged state, 2 runs (9 atoms, 200 k-points, spin-polarised): 4.6 min (1,600-point k-mesh for the non-self-consistent bands) and 11 min (5,400-point k-mesh for the non-self-consistent bands) on 8 vCPUs (Intel Xeon).", "Together these used 2.1 vCPU-hours."]}}